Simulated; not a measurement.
{"formula": "SrSc2Se4", "space_group": "Cmcm", "property": "spin–orbit splittings at the band edges", "method": {"name": "r²SCAN with spin–orbit coupling", "program": "dft", "known_error": "In our tests on 11 semiconductors with no atom heavier than tellurium, r²SCAN's split-off energies were typically 5% under the measured ones (in Carrier and Wei, arXiv:cond-mat/0403409), while its gaps are usually too narrow, and its spin splittings have had only one test against measurement (Sakano et al., arXiv:1205.3005)."}, "notes": ["The bands, and so the gap, were made self-consistent with spin–orbit coupling, with no atom moved.", "The crystal has an inversion, which with time reversal keeps every level twofold, so no band's spins are split.", "Coordinates of k are in the reciprocal axes of the conventional cell."], "caution": "The crystal's structure or ground state is in some doubt; see the notes after the results.", "structure": {"cell": {"a": 3.958, "b": 12.882, "c": 13.45}, "sites": [["Sr", "4c", 0, 0.1108, 0.25], ["Sc", "8f", 0, 0.3652, 0.067], ["Se", "4a", 0, 0, 0], ["Se", "4c", 0, 0.4346, 0.25], ["Se", "8f", 0, 0.2689, 0.6115]], "relaxed_in": "r²SCAN+rVV10", "starting_structure": "a calculated one from the Alexandria database"}, "values": {"r²SCAN_gap_without_the_coupling_eV": 0.87, "r²SCAN_gap_with_the_coupling_eV": 0.78, "valence_top_at": "Γ", "conduction_bottom_at": "zone-boundary point k = (0, 1, 0)", "valence_split_off_energy_eV": 0.35, "valence_spin_splitting_meV": 0, "valence_spin_splitting_coefficient_α_eV_Å": 0, "conduction_spin_splitting_meV": 0, "conduction_spin_splitting_coefficient_α_eV_Å": 0}, "ground_state": {"method": "r²SCAN+rVV10", "program": "dft", "energy_above_hull_meV_per_atom": 29, "magnetic_order": "none"}, "notes_on_the_results": {"notes": ["Without the coupling, the valence edge at Γ has three levels within 191 meV. With it, the second pair of levels there lies 95 meV lower than the first, and the third 423 meV lower. That fits one threefold level which the crystal field has split, with a split-off energy of 347 meV, though the levels' orbitals weren't examined.", "Without the coupling, the conduction edge isn't a threefold level that lies clear of the other bands, so it gets no split-off energy.", "The remaining notes are on the crystal's structure and ground state.", "The crystal lies 29 meV per atom above another structure of this formula, one built by analogy with a form of SrLu₂Se₄, in space group Pnma.", "At its size, the gap in r²SCAN+rVV10 is typically 20 to 40% too narrow, by our tests, and can be under half the real one."]}, "run_times": {"this_property": ["r²SCAN single point, 2 runs (14 atoms): 10 s (24 k-points) and 24 s (180 k-points) on 4 vCPUs (AMD EPYC).", "r²SCAN single point with band energies (14 atoms, 80 k-points, bands at 84 k-points): 13 s on 16 vCPUs (AMD EPYC).", "r²SCAN single point with band energies (14 atoms, 80 k-points, bands at 22 k-points): 21 s on 4 vCPUs (AMD EPYC).", "r²SCAN+SOC single point with band energies (14 atoms, 48 k-points, with a search for the band edges over many further k-points): 15 s on 16 vCPUs (AMD EPYC).", "Together these used 11 vCPU-minutes."]}}